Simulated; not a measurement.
{"step": "IrCl(CO)2* → IrCl(CO)* + CO*", "face": "IrSi(011)", "about": "Part of a network of reactions for the thermal atomic layer deposition of IrSi on itself. The slab was cut from the crystal at rev-vdW-DF2's lattice (a = 5.556, b = 3.295, c = 6.265 Å), and is 7.4 Å thick, with its lowest 50% of atoms held and Si outermost. In rev-vdW-DF2 it had the lowest surface energy, by only 1 to 3%, of 38 endings of 9 low-index faces that aren't polar, each in its smallest cell, at chemical potentials midway between those of the film's equilibria with its two neighbouring solids. In rev-vdW-DF2's tests of this slab with Cl, CO and an adatom, a finer k-mesh than the energies' moved an energy of adsorption by up to 0.03 eV (1.6%), and more held layers by 0.07 eV (4.1%), where the percentages are of those energies' mean size.", "method": "Plane-wave PAW DFT in our DFT code. rev-vdW-DF2 made the structures and vibrations, from starts that learned potentials proposed, and r²SCAN+rVV10, optB88-vdW and RPBE are single points on those structures. optB88-vdW is close kin to rev-vdW-DF2, so their agreement shows little, and RPBE has no dispersion, so it binds large fragments too weakly. A star marks what is adsorbed. Each fragment is alone in its cell on a clean face, where a film that grows is crowded and rough. Energies are electronic, with no zero-point energy unless they say so. The slab is Ir48Si48, with its lowest 48 atoms held, in a cell of 1.57 nm² by 25 Å, with a dipole correction. Its k-mesh is 2×2 shifted for structures and 2×2 shifted for energies, which are extrapolated from a Gaussian smearing of 0.2 eV. Each energy had a search for lower electronic states. rev-vdW-DF2's also tested for a magnet, and the other methods have spin only where it found one. Wavenumbers are with the slab held still, so by the reduced mass the stretch of a bond to one of its atoms is too low, by up to about half where that atom is much the lighter. Reactants and products are each at their lowest found, and apart, from runs that aren't among those timed here. Atoms count as bonded within 1.22 times the sum of their covalent radii plus 0.1 Å, and hollows of different stacking aren't told apart.", "search": "The learned potential PET-MAD began 18 scans and 40 guesses with the bonds half made, and refined the lowest, which it also tried at 24 other places. Another learned potential climbed from 32 copies of the lowest tops. DFT tried 2 of the lowest paths, and a lower one may exist. Moves between sites and conformers are taken to be faster than the step. One calculator jumped between all these structures, which is the likely cause of any warning on its trajectory's energy.", "known_errors": ["Against 15 barriers of small molecules on Ru, Rh, Ir and NiAl, derived from measurements (three are those of functionals that match molecular beams, one of them RPBE), the mean absolute error was 0.41 eV (46% of the mean size) in rev-vdW-DF2, 0.50 (55%) in r²SCAN+rVV10, 0.35 (39%) in optB88-vdW and 0.16 (18%) in RPBE. On average rev-vdW-DF2 put the 7 from the gas 0.56 eV (77%) too low, the 5 splittings on the surface 0.29 eV (31%) too low and the 3 recombinations 0.28 eV (22%) too high. In rev-vdW-DF2, 29 differences between them of over 0.2 eV (0.87 on average) were 58% off, and 86% had the right sign. So rev-vdW-DF2 missed our pass mark (0.2 eV and 25%, with differences under 50% off and 85% right in sign). RPBE met it. Trends between faces are barely tested. No measured case had a halogen, a precursor or a large ligand, or was on Mo or a silicide.", "In all 26 whole reactions that were checked against tabulated enthalpies (of metal halides, carbonyls and RuO₄), all four methods put the way from the gaseous precursor to the film too far uphill, by a mean 1.6 to 1.9 eV a molecule (47% to 57% of the mean size). Their spread doesn't show this error, and how it's shared among the steps is unknown.", "A random 162 steps were searched again on PET-MAD alone, about three times as hard and from another seed. In rev-vdW-DF2 its top was over 0.1 eV lower (about 14% of a typical barrier) in 24, and that much higher in 11. Only 10 of the lower ones were converged saddles that lead to the products, and those were at most 0.5 eV lower.", "As a test of the program alone, VASP made r²SCAN+rVV10 single points on the same structures for 1099 steps of smaller fragments without spin. Its barriers differed from our DFT code's by a mean 0.004 eV (0.6% of their mean size), and by at most 0.03."], "outcome": "The top is a saddle that was converged on DFT's forces, with a negative curvature along its mode. DFT relaxations from its two sides gave the structures before and after it. Those could stop at 0.05 eV/Å, so either may be a shelf and no true minimum.", "top_above_the_reactants_eV": {"rev-vdW-DF2": 0.61, "r²SCAN+rVV10": 0.71, "optB88-vdW": 0.59, "RPBE": 0.77, "range": "0.18 eV, 27% of their mean size (0.12 eV without RPBE)"}, "reaction_energy_eV": {"rev-vdW-DF2": 0.07, "r²SCAN+rVV10": 0.25, "optB88-vdW": 0.07, "RPBE": 0.4, "range": "0.33 eV, 167% of their mean size (0.18 eV without RPBE)", "signs": "agree"}, "rates": {"about": "By transition-state theory, at kT/h over the highest in free energy of the top and the two sides, with no tunnelling, diffusion or count of equivalent paths. Where two fragments meet, a constant is per site, and is to be multiplied by both coverages. The adsorbate's atoms vibrate harmonically on a rigid slab, with imaginary modes and those under 50 cm⁻¹ raised to that, which understates the entropy of what is loosely bound.", "°C": [200, 300, 400], "forward": {"rev-vdW-DF2_zero_point_change_to_the_top_eV": -0.01, "rev-vdW-DF2_prefactor_over_the_top_at_300_°C_per_s": "1.1e+12", "log10_rate_constant_per_s": {"rev-vdW-DF2": [5.7, 6.8, 7.6], "r²SCAN+rVV10": [4.7, 5.9, 6.9], "optB88-vdW": [5.9, 6.9, 7.7], "RPBE": [4.0, 5.4, 6.4], "range": [1.9, 1.5, 1.3], "range_without_RPBE": [1.2, 1.0, 0.8]}}, "backward": {"rev-vdW-DF2_zero_point_change_to_the_top_eV": 0.0, "rev-vdW-DF2_prefactor_over_the_top_at_300_°C_per_s": "2.4e+12", "log10_rate_constant_per_s": {"rev-vdW-DF2": [6.7, 7.7, 8.4], "r²SCAN+rVV10": [7.6, 8.4, 9.0], "optB88-vdW": [6.9, 7.8, 8.5], "RPBE": [8.5, 9.2, 9.7], "range": [1.8, 1.5, 1.3], "range_without_RPBE": [0.9, 0.7, 0.6]}}}, "in_rev-vdW-DF2": {"apart": {"IrCl(CO)2*": "Ir to 2 Ir and 2 Si; Cl to 1 Si", "IrCl(CO)*": "Ir to 4 Ir and 2 Si", "CO*": "C to 2 Ir"}, "along_the_path": {"before": {"eV_against_the_top_on_the_structures_mesh": -0.33, "parting_Ir1–C4_Å": 2.06, "bonded": "Ir to 2 Ir and 1 Si; C to 1 Ir; Cl to 1 Si"}, "top": {"eV_against_the_top_on_the_structures_mesh": 0.0, "parting_Ir1–C4_Å": 2.88, "bonded": "Ir to 2 Ir and 1 Si; C to 1 Ir; Cl to 1 Si"}, "after": {"eV_against_the_top_on_the_structures_mesh": -0.16, "parting_Ir1–C4_Å": 3.22, "bonded": "Ir to 2 Ir and 1 Si; C to 2 Ir; Cl to 1 Si"}}, "at_the_top": {"bonds_to_the_slab_Å": {"Ir1–Si(s)": [2.26], "Ir1–Ir(s)": [2.69, 2.82], "C4–Ir(s)": [1.91], "Cl6–Si(s)": [2.22]}, "own_bonds_Å": {"Ir1–C2": 1.85, "C2–O3": 1.16, "C4–O5": 1.17, "Ir1–Cl6": 2.47}, "bader_charge_e": -1.11, "bader_charges_e": {"Ir1": -0.13, "C2": 0.93, "O3": -1.1, "C4": 0.89, "O5": -1.1, "Cl6": -0.59}, "work_function_eV": {"clean": 4.95, "with_it": 5.3}, "d_band_centre_of_the_bonded_atoms_when_clean_eV": -2.11, "largest_move_of_a_slab_atom_Å": 0.43, "wavenumbers_cm-1": "113i 53 63 77 83 87 104 150 190 252 263 393 456 490 507 516 1911 1990", "structure_Å": "Ir1 0.00 0.00 1.56; C2 0.16 0.92 3.17; O3 0.26 1.57 4.12; C4 2.62 1.16 1.27; O5 3.16 1.12 2.30; Cl6 -1.50 -1.84 2.25; Ir(s) -0.26 -0.83 -0.99; Ir(s) 1.49 1.65 -0.18; Si(s) -1.03 1.45 0.16; Si(s) -2.11 -1.98 0.12"}}, "run_times": ["a search for a fragment's poses with the learned potential PET-MAD (102 atoms): 874 s on 16 vCPUs (Intel Xeon).", "a search for a step's saddles with the learned potential PET-MAD (102 atoms): 1,262 s on 16 vCPUs (AMD EPYC).", "rev-vdW-DF2 search for a saddle and its ends in our DFT code, with the learned potential PET-MAD choosing the steps (102 atoms): 1,978 s on 16 vCPUs (Intel Xeon).", "rev-vdW-DF2 relaxation of a slab in our DFT code (96 atoms): 55 s on 16 vCPUs (AMD EPYC).", "rev-vdW-DF2 single point on a slab in our DFT code, with a search for lower electronic states, 3 runs (96 to 102 atoms): 29 to 651 s each on 16 vCPUs (AMD EPYC, Intel Xeon).", "r²SCAN+rVV10 single point on a slab in our DFT code, with a search for lower electronic states, 2 runs (96 to 102 atoms): 116 to 163 s each on 16 vCPUs (AMD EPYC).", "optB88-vdW single point on a slab in our DFT code, with a search for lower electronic states, 2 runs (96 to 102 atoms): 31 to 47 s each on 16 vCPUs (AMD EPYC).", "RPBE single point on a slab in our DFT code, with a search for lower electronic states, 2 runs (96 to 102 atoms): 21 to 83 s each on 16 vCPUs (AMD EPYC, Intel Xeon).", "searches for saddles and their ends with a learned potential, and not DFT (102 atoms): 32 s on one shared H100.", "rev-vdW-DF2 force constants of an adsorbate by finite differences in our DFT code (102 atoms): 738 s on 16 vCPUs (AMD EPYC)."]}